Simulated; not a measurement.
{"fragment": "cyclo[CCCCH(O)CHCH]", "formula": "C6H3O", "face": "Mo(321)", "about": "Part of a network of reactions for the thermal atomic layer deposition of Mo on itself. The slab was cut from the crystal at rev-vdW-DF2's lattice (a = 3.149 Å), and is 8.2 Å thick, with its lowest 45% of atoms held. It has narrow (110) terraces, between close-packed steps. In rev-vdW-DF2's tests of this slab with Cl, CO and an adatom, a finer k-mesh than the energies' moved an energy of adsorption by up to 0.02 eV (0.9%), a wider cell (where the site was the same) by 0.010 eV (0.5%), and more held layers by 0.007 eV (0.4%), where the percentages are of those energies' mean size.", "method": "Plane-wave PAW DFT. rev-vdW-DF2 made the structures and vibrations, from starts that learned potentials proposed, and r²SCAN+rVV10, optB88-vdW and RPBE are single points on those structures. optB88-vdW is close kin to rev-vdW-DF2, so their agreement shows little, and RPBE has no dispersion, so it binds large fragments too weakly. A star marks what is adsorbed. Each fragment is alone in its cell on a clean face, where a film that grows is crowded and rough. Energies are electronic, with no zero-point energy unless they say so. The slab is Mo66, with its lowest 30 atoms held, in a cell of 1.11 nm² by 25 Å, with a dipole correction. Its k-mesh is 2×2 shifted for structures and 3×3 for energies, which are extrapolated from a Gaussian smearing of 0.2 eV. Each energy had a search for lower electronic states. rev-vdW-DF2's also tested for a magnet, and the other methods have spin only where it found one. Free molecules and solids were relaxed in rev-vdW-DF2 too, in cells and meshes of their own, and each method has one cutoff for them and the slab. Atoms count as bonded within 1.22 times the sum of their covalent radii plus 0.1 Å, and hollows of different stacking aren't told apart. Wavenumbers are with the slab held still, so by the reduced mass the stretch of a bond to one of its atoms is too low, by up to about half where that atom is much the lighter.", "search": "The learned potential PET-MAD relaxed 112 starts, which were made by docking it at random sites. It then tried 96 changes to the lowest. Another learned potential relaxed 144 more starts. DFT relaxed 3 of the proposed structures.", "known_errors": ["Against 9 binding energies of H, O and small molecules on Ru, Rh and Ir, derived from measurements, the mean absolute error was 0.33 eV (29% of the mean size) in rev-vdW-DF2, 0.49 (43%) in r²SCAN+rVV10, 0.33 (29%) in optB88-vdW and 0.29 (25%) in RPBE. In rev-vdW-DF2, all of them were too strong. RPBE's error is mostly that of NH₃ and two alkanes, which it binds too weakly or not at all. In rev-vdW-DF2, 7 differences between them of over 0.2 eV (0.61 on average) were 25% off, and 100% had the right sign. So rev-vdW-DF2 missed our pass mark (0.2 eV and 25%, with differences under 50% off and 85% right in sign). Trends between faces are barely tested. No measured case had a halogen, a precursor or a large ligand, or was on Mo or a compound.", "A random 75 early fragments were searched again, about three times as hard and from another seed. In rev-vdW-DF2 that found a state over 0.1 eV lower (3% of a mean formation energy) in 6 of them, by at most 0.8 eV. The larger ones among them had had about 50 to 65 starts on PET-MAD, where later ones have 112."], "first_starts_that_became_something_else_on_PET-MAD": {"cyclo[C(O)CCCCHCH]* + H*": 24, "cyclo[CCCCHCHCH]* + O*": 10, "CHCHCCCCHO*": 4, "[C]1[C][CH][CH]2[O][CH]2[C]1*": 2, "others": 5}, "formation_energy_eV": {"reaction": "H2O(g) + 6 CH4(g) → cyclo[CCCCH(O)CHCH]* + 11.5 H2(g)", "rev-vdW-DF2": 4.98, "r²SCAN+rVV10": 5.65, "optB88-vdW": 5.17, "RPBE": 7.53, "range": "2.55 eV, 44% of their mean size (0.67 eV without RPBE)", "signs": "agree"}, "in_rev-vdW-DF2": {"bonded": "O to 2 Mo; C to 1 Mo (×2); C to 4 Mo; C to 3 Mo (×2); C to 2 Mo", "bonds_to_the_slab_Å": {"O1–Mo(s)": [2.1, 2.12], "C2–Mo(s)": [2.41], "C4–Mo(s)": [2.28, 2.29, 2.4, 2.62], "C5–Mo(s)": [2.1, 2.15, 2.2], "C6–Mo(s)": [2.18, 2.54, 2.62], "C7–Mo(s)": [2.24], "C9–Mo(s)": [2.4, 2.48]}, "own_bonds_Å": {"O1–C2": 1.47, "C2–C4": 1.54, "C4–C5": 1.45, "C5–C6": 1.45, "C6–C7": 1.43, "C2–C9": 1.58, "C7–C9": 1.47}, "bader_charge_e": -2.59, "bader_charges_e": {"O1": -1.06, "C2": 0.42, "C4": -0.56, "C5": -0.66, "C6": -0.41, "C7": -0.17, "C9": -0.29}, "work_function_eV": {"clean": 4.45, "with_it": 4.19}, "d_band_centre_of_the_bonded_atoms_when_clean_eV": -0.2, "largest_move_of_a_slab_atom_Å": 0.18, "wavenumbers_cm-1": "194 199 211 271 293 360 394 452 462 494 527 548 621 659 770 787 841 865 916 959 1031 1091 1120 1203 1226 1269 1318 2880 3020 3033", "poses_and_their_eV_above_it_on_the_structures_mesh": [["O to 2 Mo; C to 1 Mo (×2); C to 4 Mo; C to 3 Mo (×2); C to 2 Mo", 0.0], ["O to 2 Mo; C to 1 Mo (×2); C to 4 Mo; C to 3 Mo; C to 2 Mo (×2)", 0.12], ["O to 2 Mo; C to 1 Mo (×3); C to 3 Mo (×2); C to 2 Mo", 0.5]], "structure_Å": "O1 0.00 0.00 1.58; C2 1.46 0.08 1.66; H3 1.71 0.73 2.52; C4 2.07 0.62 0.36; C5 3.45 0.21 0.22; C6 4.08 -1.01 0.66; C7 3.39 -1.72 1.69; H8 3.91 -2.40 2.38; C9 1.97 -1.40 1.89; H10 1.50 -1.84 2.78; Mo(s) 0.42 -1.40 0.06; Mo(s) -1.44 0.61 0.14; Mo(s) 2.51 -0.54 -1.55; Mo(s) 0.59 1.38 -1.38; Mo(s) 3.46 2.12 -0.67; Mo(s) 5.48 0.07 -0.63; Mo(s) 4.59 -2.36 -1.44; Mo(s) 2.50 -3.02 0.10"}, "run_times": ["a search for a fragment's poses with the learned potential PET-MAD (76 atoms): 1,116 s on 16 vCPUs (Intel Xeon).", "relaxations with a learned potential, and not DFT (76 atoms): 25 s on one shared H100.", "rev-vdW-DF2 relaxation of a slab, 4 runs (66 to 76 atoms): 29 to 265 s each on 16 vCPUs (AMD EPYC, Intel Xeon).", "rev-vdW-DF2 single point on a slab, with a search for lower electronic states, 3 runs (66 to 76 atoms): 16 to 300 s each on 16 vCPUs (AMD EPYC).", "r²SCAN+rVV10 single point on a slab, with a search for lower electronic states, 2 runs (66 to 76 atoms): 117 to 233 s each on 16 vCPUs (AMD EPYC).", "optB88-vdW single point on a slab, with a search for lower electronic states, 2 runs (66 to 76 atoms): 36 to 64 s each on 16 vCPUs (AMD EPYC).", "RPBE single point on a slab, with a search for lower electronic states, 2 runs (66 to 76 atoms): 34 to 49 s each on 16 vCPUs (AMD EPYC).", "rev-vdW-DF2 force constants of an adsorbate by finite differences in the DFT code, 2 runs (76 atoms): 482 to 538 s each on 16 vCPUs (AMD EPYC)."]}